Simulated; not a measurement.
{"fragment": "CH3", "formula": "CH3", "covered_by": "(Cp)*, 3 in the cell, or 1.8 a nm²", "abbreviations": {"Cp": "cyclopentadienyl, C5H5"}, "face": "Ru(10-15)", "about": "Part of a network of reactions for the thermal atomic layer deposition of Ru on itself. The slab was cut from the crystal at rev-vdW-DF2's lattice (a = 2.711, c = 4.276 Å), and is 7.2 Å thick, with its lowest 50% of atoms held. It has narrow (0001) terraces, between steps of both close-packed sorts. In rev-vdW-DF2's tests of this slab with Cl, CO and an adatom, a finer k-mesh than the energies' moved an energy of adsorption by up to 0.01 eV (0.6%), a wider cell (where the site was the same) by 0.01 eV (0.6%), and more held layers by 0.13 eV (7.0%), where the percentages are of those energies' mean size.", "method": "Plane-wave PAW DFT in our DFT code. rev-vdW-DF2 made the structures and vibrations, from starts that learned potentials proposed, and r²SCAN+rVV10, optB88-vdW and RPBE are single points on those structures. optB88-vdW is close kin to rev-vdW-DF2, so their agreement shows little. RPBE has no dispersion, so it binds large fragments too weakly, to the slab and to each other. A star marks what is adsorbed. Energies are electronic, with no zero-point energy unless they say so. PET-MAD ran with D3 dispersion. The slab is Ru100, with its lowest 50 atoms held, in a cell of 1.69 nm² by 22.5 Å, with a dipole correction. Its k-mesh is 2×2 shifted for structures and 2×2 shifted for energies, which are extrapolated from a Gaussian smearing of 0.2 eV. Each energy had a search for lower electronic states. rev-vdW-DF2's also tested for a magnet, and the other methods have spin only where it found one. In a bond or a structure the slab's atoms are marked (s) and the layer's (l), and z is from the slab's highest atom under the layer alone. Atoms count as bonded within 1.22 times the sum of their covalent radii plus 0.1 Å, and hollows of different stacking aren't told apart. Wavenumbers are with the slab held still, so by the reduced mass the stretch of a bond to one of its atoms is too low, by up to about half where that atom is much the lighter. The layer is held still too, so the stretch of a heavy atom's bond to one of its light atoms can be several times too low. The layer's copies are spectators, and whatever the equation names is added to them. Every structure has that same count, which stay whole on the slab but are arranged anew, and its energy is taken against the layer alone, as its own search arranged it, which needn't be the lowest way. What is added can squeeze the spectators into the rest of a small cell, which can cost more than on a wide face at this coverage. Only a metal atom that is added, bare or in a complex, may bond to spectators, and not if one of its ligands is their like. Any other bond to one counts as another species, and so as another step. Whether such a layer would form, or last at a process's temperature, isn't tested here.", "the_layer_alone_in_rev-vdW-DF2": {"copies_by_their_bonds": {"C to 1 Ru (×4); C to 2 Ru": 2, "C to 1 Ru (×5)": 1}}, "known_errors": ["Against 9 binding energies of H, O and small molecules on Ru, Rh and Ir, derived from measurements, the mean absolute error was 0.33 eV (29% of the mean size) in rev-vdW-DF2, 0.49 (43%) in r²SCAN+rVV10, 0.33 (29%) in optB88-vdW and 0.29 (25%) in RPBE. In rev-vdW-DF2, all of them were too strong. RPBE's error is mostly that of NH₃ and two alkanes, which it binds too weakly or not at all. In rev-vdW-DF2, 7 differences between them of over 0.2 eV (0.61 on average) were 25% off, and 100% had the right sign. So rev-vdW-DF2 missed our pass mark (0.2 eV and 25%, with differences under 50% off and 85% right in sign). Trends between faces are barely tested. No measured case had a halogen, a precursor or a large ligand, or was on Mo or a compound.", "That check is of clean faces. Among spectators only two values were checked, water's binding among O on Ru and CO's barrier to burning among O on Rh (with 0.44 of a layer, against the measured 0.5), and the mean absolute error was 0.18 eV (20% of the mean size) in rev-vdW-DF2, 0.33 (37%) in r²SCAN+rVV10, 0.18 (21%) in optB88-vdW and 0.27 (30%) in RPBE. These are too few for a pass.", "A lower arrangement may exist. A fragment that is no step's reactant has seldom had such a start.", "Of 161 random states and tops on covered faces, a search twice as long from another seed found one lower by over 0.1 eV for 29 (18%), by 1.12 eV at most, and only a higher one for 25. It found one for 1 of the 2 that had none.", "In 14 random cases with no spin in the narrower cells, VASP's r²SCAN+rVV10 gave the saddles' heights over their two ends within 0.008 eV of this program's on average (1.0% of their mean size), and 0.04 eV at worst."], "search": "The learned potential PET-MAD relaxed 66 starts, and then 48 changes to the lowest. Some were set aside, as a spectator broke up (6 starts); it bonded to a spectator (4 starts). Another learned potential relaxed the lowest again. DFT relaxed 4 of the proposed structures.", "reaction": "CH3(g) → CH3*", "its_energy_eV": {"covered": {"rev-vdW-DF2": -2.68, "r²SCAN+rVV10": -2.62, "optB88-vdW": -2.57, "RPBE": -2.0, "range": "0.68 eV, 28% of their mean size (0.11 eV without RPBE)", "signs": "agree"}, "clean": {"rev-vdW-DF2": -2.63, "r²SCAN+rVV10": -2.6, "optB88-vdW": -2.55, "RPBE": -2.11}}, "rise_from_the_clean_face_eV": {"rev-vdW-DF2": -0.05, "r²SCAN+rVV10": -0.02, "optB88-vdW": -0.02, "RPBE": 0.11, "range": "0.16 eV, of values near zero (0.03 eV without RPBE)", "signs": "differ, but only by RPBE's"}, "in_rev-vdW-DF2": {"bonded": "C to 2 Ru; H to 1 Ru", "bonded_on_the_clean_face": "C to 2 Ru; H to 1 Ru", "bonds_to_the_slab_Å": {"C1–Ru(s)": [2.15, 2.36], "H3–Ru(s)": [2.0]}, "own_bonds_Å": {"C1–H2": 1.1, "C1–H3": 1.15, "C1–H4": 1.1}, "bader_charge_e": -0.32, "bader_charges_e": {"C1": -0.33, "H2": 0.03, "H3": -0.04, "H4": 0.02}, "work_function_eV": {"the_layer_alone": 3.99, "with_it": 3.93}, "wavenumbers_cm-1": "92 194 238 426 564 601 1203 1265 1390 2469 2932 3000", "to_the_nearest_spectators_Å": ["H4–H(l) 2.85", "H3–H(l) 3.05", "H4–H(l) 4.07"], "structure_Å": "C1 0.00 0.00 1.67; H2 0.85 0.03 2.38; H3 -0.49 1.03 1.81; H4 -0.76 -0.72 2.01; Ru(s) -0.40 1.45 -0.14; Ru(s) 0.87 -0.82 -0.11; H(l) -3.36 0.37 1.55; H(l) 0.16 4.00 1.97; H(l) -0.88 -4.76 1.55"}, "notes": ["Some of the clean face's values are from a cell of another width."], "run_times": ["a search for a fragment's layers with the learned potential PET-MAD (200 atoms): 5,025 s on 16 vCPUs (AMD EPYC).", "anneals by molecular dynamics, and relaxations with a learned potential, and not DFT (130 atoms): 131 s on one shared H100.", "relaxations with a learned potential, and not DFT, 2 runs (130 to 134 atoms): 1 to 3 s each on one shared H100.", "rev-vdW-DF2 relaxation of a slab in our DFT code, 8 runs (130 to 134 atoms): 306 to 1,435 s each on 16 vCPUs (AMD EPYC, Intel Xeon).", "rev-vdW-DF2 single point on a slab in our DFT code, with a search for lower electronic states, 4 runs (130 to 134 atoms): 76 to 840 s each on 16 vCPUs (AMD EPYC).", "a search for a fragment's poses with the learned potential PET-MAD (104 atoms): 261 s on 16 vCPUs (Intel Xeon).", "a search for a fragment's poses among spectators with the learned potential PET-MAD (134 atoms): 566 s on 16 vCPUs (Intel Xeon).", "r²SCAN+rVV10 single point on a slab in our DFT code, with a search for lower electronic states, 2 runs (130 to 134 atoms): 263 to 1,019 s each on 16 vCPUs (AMD EPYC, Intel Xeon).", "optB88-vdW single point on a slab in our DFT code, with a search for lower electronic states, 2 runs (130 to 134 atoms): 98 to 125 s each on 16 vCPUs (AMD EPYC, Intel Xeon).", "RPBE single point on a slab in our DFT code, with a search for lower electronic states, 2 runs (130 to 134 atoms): 64 to 100 s each on 16 vCPUs (AMD EPYC, Intel Xeon).", "rev-vdW-DF2 force constants of an adsorbate by finite differences in our DFT code (134 atoms): 952 s on 16 vCPUs (AMD EPYC)."]}